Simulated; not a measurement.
{"material": "amorphous SiO₂/largely crystalline HfO₂ with an oxide layer of Ac", "family": "dipole layers between amorphous silica and largely crystalline hafnia", "design": {"dopant": "Ac", "codopant": null, "share": 50}, "added_cations_1e14_per_cm2": {"Ac": 7.26}, "method": "Learned potentials made this structure. NEP89 quenched the two films, and PET-MAD relaxed them, and then, with every mass set to 25 u, melted the middle of the stack at 5000 K, held it at 3200 K for 4.5 ps, cooled it to 1400 K in 9 ps and then to 100 K, and relaxed it. r²SCAN at 500 eV (PAW, Γ point, dipole correction) then relaxed it for up to 12 steps, towards 0.12 eV/Å. Atoms tagged 0 stayed where the potentials put them, and those tagged 2 moved as one body. The undoped stacks' and crystalline oxides' values were calculated beforehand in the DFT code, with the same PAW files. A threshold shift is the vacuum step of a blank, which is the same stack with a layer of HfO₂, less this stack's.", "check_against_measurements": "This method missed its check: for six elements, differences between mean shifts were 0.32 V off, where 0.25 was allowed and predicting no change gives 0.44. That supports a large change's direction, and not its size. The other quantities are unchecked. No measured shift was compared for Ac.", "limits": "There is no silicon channel, gate metal or fixed charge, and the layer was put at the interface by hand. The potentials have no explicit long-range electrostatics. PET-MAD's energies favour large dipoles more than r²SCAN's do, so it probably exaggerates differences between layers. The slab's free faces can set its gap. The melt's height is fixed by an assumed volume for each oxide, which the added thickness mostly repeats.", "note": "This is one small glass. Its step scatters from glass to glass by 0.6 to 1.2 V, depending on the layer, so only the mean of many is a prediction. A state's shares are as the DFT code divides it among the atoms, and another division would give other shares.", "zero_of_the_shifts": "The blank only adds HfO₂ to HfO₂, which should shift nothing, yet its vacuum step lies 0.26 ± 0.05 V from that of the stack with no layer, for an unknown cause. So the zero of these shifts is unsure by about that much, and those from the blank were mostly more negative than the measured ones.", "threshold_shift_of_all_cells_V": {"mean": -0.705, "standard_error": 0.076, "cells": 128, "mean_from_the_stack_with_no_layer": -0.44}, "r2SCAN": {"vacuum_step_hafnia_less_silica_eV": -1.137, "slab_gap_eV": 3.965, "highest_filled_state_shares": {"Si": 0.02, "O": 0.94, "Hf": 0.0, "Ac": 0.03}, "lowest_empty_state_shares": {"Si": 0.0, "O": 0.42, "Hf": 0.56, "Ac": 0.02}, "threshold_shift_V": -0.407, "largest_force_left_eV_per_angstrom": 0.066, "dopants": {"Ac": {"effective_coordination_number": 5.58, "oxygen_bond_angstrom": 2.53, "share_of_its_oxygens_on_Si": 0.45, "share_of_its_oxygens_on_Hf": 0.61}}, "Si_O_Si_bridges": 41, "oxygens_on_one_Si": 14, "O_O_bonds": 0}, "structure_from_the_learned_potentials": {"cell_angstrom": [10.5, 10.5, 30.0], "elements": "Si O Si Si Si O O O O Si O O Si O O O O O Si O O Si O O Si Si O Si O Si O O O O Si O O Si O Si O O O Si Si O Si Si Si O Si O O O Si O O O O O O O O Si O O O O O Si O O Hf O Hf O O O O O O Hf O O O Hf Hf O Hf O O Hf Hf Hf O O Hf O Hf O O Hf Hf Hf O Hf O O O Hf O O Hf Hf Hf O O O O O O Hf O O Hf O O O O O O O O O O Hf O O Hf Hf O O O O Ac O O O O Ac O O Ac O O Ac O O Ac O O Ac Ac Ac", "tags": "00001001110001000001110011011001110110111000011011000011100110111100100022121212221221212222211121112112212222112212212112211122222111111211111111111111111111111111", "positions_angstrom": [[8.664, 9.329, 6.41], [10.185, 8.838, 6.349], [7.684, 6.596, 6.263], [7.259, 2.282, 8.689], [8.842, 8.393, 11.425], [2.057, 10.131, 6.331], [5.978, 1.662, 7.895], [4.493, 7.234, 12.544], [5.55, 1.591, 11.481], [2.739, 2.332, 9.277], [9.453, 3.037, 5.416], [3.985, 9.291, 7.806], [4.941, 5.082, 6.436], [10.225, 0.044, 9.557], [10.035, 4.465, 7.665], [1.264, 8.725, 8.395], [8.048, 9.364, 7.93], [1.68, 3.224, 8.462], [7.469, 8.053, 8.73], [5.985, 9.836, 12.865], [3.646, 7.425, 9.855], [2.206, 0.417, 11.647], [6.226, 5.941, 5.92], [8.746, 0.332, 5.8], [5.15, 4.387, 9.399], [3.84, 6.582, 11.241], [8.416, 2.32, 7.574], [9.184, 0.782, 10.576], [2.462, 3.866, 12.172], [5.539, 1.998, 6.35], [4.389, 0.881, 6.079], [2.273, 6.301, 11.59], [10.266, 8.129, 10.652], [7.834, 1.321, 9.845], [3.386, 0.126, 7.121], [2.267, 1.705, 10.695], [0.604, 4.804, 10.196], [2.026, 5.938, 6.284], [8.746, 10.054, 11.622], [5.202, 0.041, 11.61], [6.68, 3.69, 9.412], [6.88, 1.986, 5.427], [7.811, 8.13, 5.662], [4.512, 8.522, 9.108], [0.859, 4.606, 8.579], [9.777, 1.986, 11.406], [1.508, 0.994, 14.508], [1.22, 8.806, 6.773], [1.382, 4.941, 11.698], [4.071, 3.201, 9.535], [9.922, 4.499, 6.036], [8.8, 5.603, 5.641], [1.813, 5.718, 7.885], [5.887, 7.891, 8.589], [10.233, 8.041, 16.844], [0.192, 4.962, 12.818], [3.655, 0.094, 12.335], [4.932, 5.23, 8.04], [3.539, 5.602, 5.818], [1.846, 9.606, 10.802], [0.096, 0.69, 15.25], [0.9, 5.006, 5.52], [4.976, 9.663, 10.255], [0.644, 9.21, 9.797], [7.762, 7.969, 10.303], [8.537, 7.81, 12.886], [4.967, 3.49, 6.126], [1.839, 7.519, 6.031], [1.928, 2.542, 14.83], [8.409, 1.913, 6.003], [7.998, 6.759, 7.878], [3.024, 1.074, 8.364], [6.216, 5.228, 23.058], [7.328, 3.478, 22.767], [5.268, 10.412, 20.387], [10.049, 10.476, 22.57], [0.732, 5.256, 20.926], [7.659, 1.729, 24.581], [8.866, 4.257, 14.811], [4.85, 1.726, 24.533], [10.048, 3.471, 22.566], [3.552, 10.476, 24.156], [3.568, 9.325, 19.973], [2.08, 10.475, 22.764], [7.33, 10.481, 22.768], [3.916, 6.687, 20.533], [0.964, 1.726, 23.047], [6.053, 5.349, 20.896], [0.966, 8.726, 23.049], [2.408, 8.727, 24.579], [2.407, 1.728, 24.573], [8.804, 3.476, 24.154], [0.966, 5.224, 23.048], [9.854, 1.224, 17.111], [9.229, 0.771, 18.97], [9.297, 9.427, 16.839], [6.217, 8.73, 23.056], [3.454, 4.847, 20.537], [0.032, 7.056, 20.405], [4.988, 6.756, 18.787], [4.8, 10.479, 22.573], [7.229, 6.868, 20.204], [4.871, 5.206, 17.298], [8.803, 10.478, 24.156], [7.661, 5.227, 24.584], [1.942, 0.161, 20.445], [10.102, 1.727, 24.526], [4.85, 5.227, 24.532], [2.078, 6.976, 22.766], [6.214, 1.729, 23.057], [6.466, 10.034, 18.732], [6.488, 9.054, 15.602], [3.553, 6.975, 24.158], [3.55, 3.476, 24.157], [4.657, 3.242, 20.433], [10.047, 6.975, 22.566], [4.85, 8.726, 24.529], [3.247, 4.46, 16.49], [2.407, 5.226, 24.578], [5.999, 8.531, 20.931], [8.112, 1.604, 16.318], [8.806, 6.976, 24.157], [7.66, 8.732, 24.583], [0.943, 1.779, 20.912], [8.511, 9.414, 18.892], [3.669, 1.429, 20.098], [4.799, 6.976, 22.573], [10.102, 5.224, 24.523], [4.799, 3.476, 22.574], [2.079, 3.478, 22.761], [10.102, 8.721, 24.525], [6.582, 4.646, 16.457], [7.433, 7.644, 18.291], [8.868, 5.767, 19.991], [2.214, 7.088, 19.438], [5.781, 8.437, 17.364], [5.18, 6.894, 16.095], [7.328, 6.98, 22.773], [7.148, 3.051, 15.262], [2.323, 8.673, 18.178], [0.977, 8.884, 20.932], [8.711, 8.338, 20.53], [7.707, 2.018, 13.59], [6.097, 1.749, 20.901], [8.593, 3.775, 12.225], [1.247, 0.631, 12.935], [4.846, 5.284, 10.757], [6.509, 4.459, 13.602], [4.94, 3.493, 18.479], [4.231, 8.847, 14.301], [3.96, 9.24, 17.203], [5.239, 2.3, 15.226], [9.869, 3.44, 20.151], [9.626, 6.81, 16.017], [1.316, 8.194, 16.474], [4.528, 3.148, 12.91], [1.523, 10.492, 18.474], [0.141, 2.995, 17.415], [8.126, 10.319, 14.166], [2.761, 0.175, 15.119], [10.3, 7.946, 18.498], [0.649, 4.566, 15.408], [7.458, 6.384, 14.828], [3.549, 1.992, 16.809]]}, "structure_after_r2SCAN": {"cell_angstrom": [10.5, 10.5, 30.0], "elements": "Si O Si Si Si O O O O Si O O Si O O O O O Si O O Si O O Si Si O Si O Si O O O O Si O O Si O Si O O O Si Si O Si Si Si O Si O O O Si O O O O O O O O Si O O O O O Si O O Hf O Hf O O O O O O Hf O O O Hf Hf O Hf O O Hf Hf Hf O O Hf O Hf O O Hf Hf Hf O Hf O O O Hf O O Hf Hf Hf O O O O O O Hf O O Hf O O O O O O O O O O Hf O O Hf Hf O O O O Ac O O O O Ac O O Ac O O Ac O O Ac O O Ac Ac Ac", "tags": "00001001110001000001110011011001110110111000011011000011100110111100100022121212221221212222211121112112212222112212212112211122222111111211111111111111111111111111", "positions_angstrom": [[8.664, 9.329, 6.41], [10.185, 8.838, 6.349], [7.684, 6.596, 6.263], [7.259, 2.282, 8.689], [8.881, 8.45, 11.393], [2.057, 10.131, 6.331], [5.978, 1.662, 7.895], [4.522, 7.222, 12.462], [5.55, 1.614, 11.273], [2.752, 2.345, 9.259], [9.453, 3.037, 5.416], [3.985, 9.291, 7.806], [4.941, 5.082, 6.436], [10.274, 0.077, 9.517], [10.035, 4.465, 7.665], [1.264, 8.725, 8.395], [8.048, 9.364, 7.93], [1.68, 3.224, 8.462], [7.469, 8.053, 8.73], [5.983, 9.862, 12.74], [3.641, 7.396, 9.788], [2.225, 0.439, 11.573], [6.226, 5.941, 5.92], [8.746, 0.332, 5.8], [5.159, 4.38, 9.384], [3.834, 6.573, 11.185], [8.416, 2.32, 7.574], [9.234, 0.832, 10.53], [2.396, 3.923, 12.063], [5.539, 1.998, 6.35], [4.389, 0.881, 6.079], [2.257, 6.36, 11.529], [10.304, 8.164, 10.638], [7.855, 1.316, 9.814], [3.386, 0.126, 7.121], [2.271, 1.75, 10.669], [0.554, 4.874, 10.149], [2.026, 5.938, 6.284], [8.784, 10.102, 11.55], [5.212, 0.089, 11.52], [6.7, 3.71, 9.375], [6.88, 1.986, 5.427], [7.811, 8.13, 5.662], [4.512, 8.522, 9.108], [0.859, 4.606, 8.579], [9.826, 2.07, 11.291], [1.413, 1.019, 14.345], [1.22, 8.806, 6.773], [1.336, 5.021, 11.635], [4.09, 3.195, 9.478], [9.922, 4.499, 6.036], [8.8, 5.603, 5.641], [1.813, 5.718, 7.885], [5.887, 7.891, 8.589], [10.129, 8.06, 16.544], [0.142, 5.101, 12.727], [3.673, 0.197, 12.276], [4.932, 5.23, 8.04], [3.539, 5.602, 5.818], [1.931, 9.62, 10.717], [-0.005, 0.685, 15.047], [0.9, 5.006, 5.52], [4.948, 9.66, 10.216], [0.672, 9.239, 9.785], [7.798, 7.963, 10.29], [8.582, 7.885, 12.846], [4.967, 3.49, 6.126], [1.839, 7.519, 6.031], [1.8, 2.568, 14.64], [8.409, 1.913, 6.003], [7.998, 6.759, 7.878], [3.024, 1.074, 8.364], [6.114, 5.238, 22.703], [7.225, 3.489, 22.413], [5.135, 10.426, 20.047], [9.947, 10.486, 22.215], [0.636, 5.282, 20.589], [7.556, 1.74, 24.227], [8.79, 4.273, 14.641], [4.747, 1.736, 24.179], [9.946, 3.482, 22.211], [3.449, 10.486, 23.802], [3.428, 9.335, 19.682], [1.977, 10.485, 22.41], [7.227, 10.491, 22.413], [3.786, 6.744, 20.196], [0.862, 1.736, 22.692], [6.008, 5.302, 20.578], [0.864, 8.736, 22.694], [2.305, 8.737, 24.224], [2.304, 1.738, 24.218], [8.702, 3.486, 23.8], [0.864, 5.235, 22.693], [9.849, 1.233, 16.915], [9.143, 0.761, 18.749], [9.198, 9.447, 16.562], [6.114, 8.74, 22.701], [3.379, 4.896, 20.244], [-0.094, 7.059, 20.06], [4.958, 6.756, 18.54], [4.698, 10.489, 22.219], [7.118, 6.858, 19.854], [4.766, 5.243, 17.008], [8.701, 10.488, 23.802], [7.558, 5.237, 24.229], [1.805, 0.18, 20.084], [9.999, 1.737, 24.171], [4.748, 5.237, 24.177], [1.976, 6.986, 22.411], [6.111, 1.739, 22.702], [6.355, 10.063, 18.438], [6.404, 9.057, 15.422], [3.45, 6.985, 23.803], [3.447, 3.486, 23.802], [4.541, 3.263, 20.097], [9.944, 6.985, 22.211], [4.748, 8.736, 24.174], [3.122, 4.536, 16.234], [2.305, 5.236, 24.223], [5.886, 8.546, 20.594], [8.1, 1.677, 16.176], [8.704, 6.986, 23.802], [7.558, 8.742, 24.228], [0.86, 1.803, 20.59], [8.402, 9.431, 18.585], [3.546, 1.448, 19.706], [4.696, 6.986, 22.218], [10.0, 5.234, 24.168], [4.696, 3.486, 22.219], [1.977, 3.488, 22.406], [10.0, 8.731, 24.17], [6.513, 4.718, 16.272], [7.35, 7.66, 17.976], [8.774, 5.79, 19.602], [2.131, 7.085, 19.058], [5.67, 8.443, 17.127], [5.006, 6.935, 15.852], [7.226, 6.99, 22.418], [7.098, 3.088, 15.101], [2.181, 8.696, 17.834], [0.875, 8.885, 20.587], [8.592, 8.332, 20.214], [7.629, 2.047, 13.446], [5.96, 1.759, 20.571], [8.535, 3.829, 12.103], [1.19, 0.582, 12.789], [4.835, 5.275, 10.717], [6.418, 4.466, 13.433], [4.846, 3.53, 18.188], [4.142, 8.883, 14.158], [3.844, 9.25, 16.954], [5.172, 2.35, 15.123], [9.736, 3.449, 19.759], [9.507, 6.809, 15.788], [1.207, 8.195, 16.13], [4.465, 3.108, 12.8], [1.37, 10.53, 18.119], [0.133, 2.978, 17.309], [8.088, 10.339, 14.073], [2.652, 0.209, 14.987], [10.236, 7.99, 18.194], [0.579, 4.687, 15.204], [7.311, 6.432, 14.599], [3.384, 2.043, 16.642]]}, "run_times": ["melt and quench of 2 cells with the learned potential PET-MAD, 64 runs (164 atoms): 2,915 to 5,634 s each on 4 vCPUs (AMD EPYC, Intel Xeon).", "r²SCAN relaxation, 128 runs (164 atoms): 361 to 2,056 s each on 16 vCPUs (AMD EPYC, Intel Xeon).", "HSE06 single point, 4 runs (164 atoms): 862 to 1,192 s each on 16 vCPUs (AMD EPYC)."]}